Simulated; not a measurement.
{"fragment": "Al(C2H5)", "formula": "AlC2H5", "face": "NiAl(110)", "about": "Part of a network of reactions for the thermal atomic layer deposition of NiAl on itself. The slab was cut from the crystal at rev-vdW-DF2's lattice (a = 2.881 Å), and is 6.2 Å thick, with its lowest 50% of atoms held and Al and Ni outermost. In rev-vdW-DF2 it had the lowest surface energy of 8 endings of 5 low-index faces that aren't polar, each in its smallest cell, at chemical potentials midway between those of the film's equilibria with its two neighbouring solids. In rev-vdW-DF2's tests of this slab with Cl, CO and an adatom, a finer k-mesh than the energies' moved an energy of adsorption by up to 0.02 eV (1.2%), a wider cell (where the site was the same) by 0.01 eV (1.1%), and more held layers by 0.04 eV (2.9%), where the percentages are of those energies' mean size.", "method": "Plane-wave PAW DFT. rev-vdW-DF2 made the structures and vibrations, from starts that learned potentials proposed, and r²SCAN+rVV10, optB88-vdW and RPBE are single points on those structures. optB88-vdW is close kin to rev-vdW-DF2, so their agreement shows little, and RPBE has no dispersion, so it binds large fragments too weakly. A star marks what is adsorbed. Each fragment is alone in its cell on a clean face, where a film that grows is crowded and rough. Energies are electronic, with no zero-point energy unless they say so. The slab is Al32Ni32, with its lowest 32 atoms held, in a cell of 0.94 nm² by 25 Å, with a dipole correction. Its k-mesh is 2×2 shifted for structures and 3×3 for energies, which are extrapolated from a Gaussian smearing of 0.2 eV. Each energy had a search for lower electronic states. rev-vdW-DF2's also tested for a magnet, and the other methods have spin only where it found one. Free molecules and solids were relaxed in rev-vdW-DF2 too, in cells and meshes of their own, and each method has one cutoff for them and the slab. Atoms count as bonded within 1.22 times the sum of their covalent radii plus 0.1 Å, and hollows of different stacking aren't told apart. Wavenumbers are with the slab held still, so by the reduced mass the stretch of a bond to one of its atoms is too low, by up to about half where that atom is much the lighter.", "search": "The learned potential PET-MAD relaxed 112 starts, which were made by docking it at random sites. It then tried 64 changes to the lowest. Another learned potential relaxed 144 more starts. DFT relaxed 3 of the proposed structures.", "known_errors": ["Against 9 binding energies of H, O and small molecules on Ru, Rh and Ir, derived from measurements, the mean absolute error was 0.33 eV (29% of the mean size) in rev-vdW-DF2, 0.49 (43%) in r²SCAN+rVV10, 0.33 (29%) in optB88-vdW and 0.29 (25%) in RPBE. In rev-vdW-DF2, all of them were too strong. RPBE's error is mostly that of NH₃ and two alkanes, which it binds too weakly or not at all. In rev-vdW-DF2, 7 differences between them of over 0.2 eV (0.61 on average) were 25% off, and 100% had the right sign. So rev-vdW-DF2 missed our pass mark (0.2 eV and 25%, with differences under 50% off and 85% right in sign). Trends between faces are barely tested. No measured case had a halogen, a precursor or a large ligand, or was on Mo or a compound.", "In all 26 whole reactions that were checked against tabulated enthalpies (of metal halides, carbonyls and RuO₄), all four methods put the way from the gaseous precursor to the film too far uphill, by a mean 1.6 to 1.9 eV a molecule (47% to 57% of the mean size). Their spread doesn't show this error, and how it's shared among the steps is unknown.", "A random 75 early fragments were searched again, about three times as hard and from another seed. In rev-vdW-DF2 that found a state over 0.1 eV lower (3% of a mean formation energy) in 6 of them, by at most 0.8 eV. The larger ones among them had had about 50 to 65 starts on PET-MAD, where later ones have 112."], "formation_energy_eV": {"reaction": "Al(solid) + 2 CH4(g) → Al(C2H5)* + 1.5 H2(g)", "rev-vdW-DF2": 0.43, "r²SCAN+rVV10": 0.45, "optB88-vdW": 0.33, "RPBE": 0.9, "range": "0.57 eV, 108% of their mean size (0.12 eV without RPBE)", "signs": "agree"}, "in_rev-vdW-DF2": {"bonded": "Al to 2 Al and 2 Ni", "bonds_to_the_slab_Å": {"Al1–Ni(s)": [2.37, 2.37], "Al1–Al(s)": [2.8, 2.8]}, "own_bonds_Å": {"Al1–C2": 1.97, "C2–H3": 1.1, "C2–H4": 1.1, "C2–C5": 1.54, "C5–H6": 1.1, "C5–H7": 1.1, "C5–H8": 1.1}, "bader_charge_e": 0.84, "bader_charges_e": {"Al1": 1.53, "C2": -0.68, "H3": -0.0, "H4": -0.0, "C5": 0.03, "H6": -0.01, "H7": -0.01, "H8": -0.01}, "work_function_eV": {"clean": 4.89, "with_it": 4.47}, "d_band_centre_of_the_bonded_atoms_when_clean_eV": -1.53, "largest_move_of_a_slab_atom_Å": 0.1, "wavenumbers_cm-1": "18i 58 69 116 141 203 222 278 585 609 897 929 972 1159 1209 1367 1390 1446 1453 2920 2925 2962 2983 2992", "structure_Å": "Al1 0.00 0.00 1.79; C2 -0.03 0.21 3.74; H3 -0.87 -0.39 4.14; H4 0.89 -0.24 4.15; C5 -0.16 1.68 4.18; H6 -0.18 1.78 5.27; H7 -1.09 2.14 3.79; H8 0.67 2.29 3.80; Al(s) -1.73 1.21 -0.05; Al(s) 1.73 -1.24 -0.04; Ni(s) -0.81 -1.17 -0.11; Ni(s) 0.82 1.15 -0.12"}, "run_times": ["a search for a fragment's poses with the learned potential PET-MAD (72 atoms): 307 s on 16 vCPUs (Intel Xeon).", "relaxations with a learned potential, and not DFT (72 atoms): 19 s on one shared H100.", "rev-vdW-DF2 relaxation of a slab, 4 runs (64 to 72 atoms): 23 to 212 s each on 16 vCPUs (AMD EPYC).", "rev-vdW-DF2 single point on a slab, with a search for lower electronic states, 3 runs (64 to 72 atoms): 12 to 201 s each on 16 vCPUs (AMD EPYC).", "r²SCAN+rVV10 single point on a slab, with a search for lower electronic states, 2 runs (64 to 72 atoms): 68 to 145 s each on 16 vCPUs (AMD EPYC).", "optB88-vdW single point on a slab, with a search for lower electronic states, 2 runs (64 to 72 atoms): 25 to 45 s each on 16 vCPUs (AMD EPYC).", "RPBE single point on a slab, with a search for lower electronic states, 2 runs (64 to 72 atoms): 17 to 29 s each on 16 vCPUs (AMD EPYC).", "rev-vdW-DF2 force constants of an adsorbate by finite differences in the DFT code, 2 runs (72 atoms): 292 to 325 s each on 16 vCPUs (AMD EPYC)."]}